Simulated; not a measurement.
{"formula": "K4SnO4", "space_group": "P-1", "property": "point defect", "of": {"defect": "O vacancy", "site": ["O", "2i", 0.0327, 0.7964, 0.8787]}, "method": {"name": "DD-RSH-CAM supercell at one k-point, with the atoms held where r²SCAN left them after a search in PBEsol, and corrected for its size", "program": "VASP 6.6.1, with our DFT code for the band gap and the permittivities, and pydefect 0.10.1 for the correction", "known_error": "Seven anion vacancies' levels were 0.2 eV from measured ones on average."}, "notes": ["VASP then ran DD-RSH-CAM on three of the defect's structures and on the perfect cell, with the atoms held. Those are the states that were stable in r²SCAN or might become so, and the hybrid hasn't tested any other charge. The valence-band top is the perfect cell's highest level, moved by r²SCAN's step from its k-point to the true top, and the gap of 6.4 eV is DD-RSH-CAM's by our DFT code. These values leave out spin–orbit coupling, which hardly changes the ground state's gap. DD-RSH-CAM's share of exact exchange falls from 100% at short range to 37% at long range, which is the inverse of the crystal's electronic permittivity, and is half way between at 0.4 Å.", "Only the nearest neighbours are listed, so longer bonds may be left out.", "In our tests on nine oxides of Zn, Cd or main-group metals, DD-RSH-CAM's gap was always wider than the measured one, by 0.7 eV on average. So this gap may be too wide, and levels may lie nearer one edge or both than is given.", "The remaining notes are on the crystal's structure and ground state.", "The gap in r²SCAN is typically 20 to 30% too narrow, by our tests."], "caution": "Some of these results are doubtful; see the notes after them.", "structure": {"cell": {"a": 6.502, "b": 6.516, "c": 9.736, "alpha": 71.77, "beta": 79.76, "gamma": 67.15}, "sites": [["K", "2i", 0.2224, 0.4604, 0.1157], ["K", "2i", 0.2417, 0.2622, 0.5258], ["K", "2i", 0.2573, 0.9129, 0.3314], ["K", "2i", 0.2746, 0.0112, 0.9409], ["Sn", "2i", 0.2785, 0.6549, 0.7467], ["O", "2i", 0.0327, 0.7964, 0.8787], ["O", "2i", 0.1324, 0.66, 0.585], ["O", "2i", 0.4641, 0.3419, 0.8544], ["O", "2i", 0.4679, 0.8468, 0.6921]], "relaxed_in": "r²SCAN", "starting_structure": "a measured one from the Crystallography Open Database"}, "values": {"host_band_gap_eV": 6.39, "stable_charges": [2, 0], "further_charges_may_be_stable": true, "transition_levels": [{"charges": "+2/0", "above_valence_band_eV": 4.05, "below_conduction_band_eV": 2.34}]}, "ground_state": {"method": "r²SCAN", "program": "our DFT code", "energy_above_hull_meV_per_atom": 0, "magnetic_order": "none"}, "notes_on_the_results": {"notes": ["Charges from +2 to 0 were calculated, in a supercell of 54 atoms whose images lie 10.7 Å apart. There, at one mean-value k-point, away from Γ, VASP relaxed eight defect structures with PBEsol, and then, with r²SCAN, the best at each charge that the defect held. A relaxation stops, often at its first step in the second functional, once it is predicted to gain under 4 meV more in the first or 8 meV in the second, and that gain is counted. One that runs out of steps may have up to 50 meV left. The size correction (after Kumagai and Oba) uses a static permittivity of 6.7 to 8.1 by axis. Of three sites it is on the one that is lowest at a charge of +2, by 1.32 and 1.36 eV in PBEsol. Its other charges were started only there, and on another site its levels may differ. Of the four sites that O has, only three were calculated.", "As the Fermi level rises through the gap, the defect's charge goes from +2 to 0. (+2/0) lies 4.05 eV above the valence-band top and 2.34 eV below the conduction-band bottom. It takes more than one electron at once (negative U), and there the charge +1 lies 0.18 eV higher. No negative state was found to be stable in the gap.", "Counting from the valence-band top, the study from r²SCAN's energies, in HSE06's gap of 4.0 eV, has (+2/0) at 2.24 eV. That puts (+2/0) 1.77 eV below HSE06's conduction-band bottom.", "At a charge of +2, one O atom nearby moves 2.4 Å, and then has 1 Sn at 1.95 Å and 3 K at 2.65 to 2.74 Å, while one other O atom moves 2.3 Å towards the site. At a charge of 0, its nearest Sn (at first 1.98 Å away) moves about 0.3 Å inwards.", "At a charge of 0, DD-RSH-CAM leaves a force of 1.0 eV/Å, net of any in the perfect cell, on an atom, so that state might gain up to some tenths of an eV by relaxing.", "No run was made at a negative charge, since the search stops where PBEsol shows no level of the defect's own for more electrons, so such a state isn't ruled out."]}, "run_times": {"this_property": ["Our DFT code, r²SCAN DFPT permittivity and Born charges with their ground state (18 atoms, 32 k-points, further k-points of its own for the field's response): 27 s on 16 vCPUs (Intel Xeon).", "Our DFT code, RPA@r²SCAN dielectric matrix at one q-point with its ground state (18 atoms, 4 k-points, 1,503 empty bands, 150 eV screening cutoff): 59 s on 16 vCPUs (AMD EPYC).", "Our DFT code, DD-RSH-CAM single point (18 atoms, 32 k-points): 3.1 min on 16 vCPUs (Intel Xeon).", "Our DFT code, DD-RSH-CAM's screened stand-in single point with band energies (18 atoms, 32 k-points, bands at 1 k-point): 3.6 min on 16 vCPUs (AMD EPYC).", "Our DFT code, r²SCAN single point (18 atoms, 32 k-points): 11 s on 4 vCPUs (AMD EPYC 9R14).", "Our DFT code, HSE06 single point with band energies (18 atoms, 32 k-points, bands at 1 k-point): 6.8 min on 16 vCPUs (AMD EPYC).", "Our DFT code, r²SCAN single point with band energies (18 atoms, 60 k-points, bands at 4 k-points): 9 s on 16 vCPUs (AMD EPYC).", "Our DFT code, r²SCAN DFPT Γ-point phonons, permittivity and Born charges with their ground state (18 atoms, 32 k-points, further k-points of its own for the field's response): 52 s on 16 vCPUs (AMD EPYC).", "pydefect, finite-size charge corrections, 10 runs: 2 to 3 s each on 4 vCPUs, summing to 25 s.", "Its runs, timed or not, include those on the perfect crystal, and the semilocal search for the defect's structures."]}}